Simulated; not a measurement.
{"formula": "CsHgCl3", "space_group": "P3_2", "property": "effective masses", "method": {"name": "r²SCAN+rVV10 without spin–orbit coupling or phonons, as the bare bands' conductivity masses, averaged over each edge's carriers at 300 K", "program": "The DFT code and BoltzTraP2 26.3.1", "known_error": "In our tests against HSE06 with spin–orbit coupling, r²SCAN's mean masses were 8% off for the electrons of 12 semiconductors and 13% off for the holes of nine, which were mostly too light."}, "notes": ["A carrier's mass is the harmonic mean over directions.", "The distance to the next band is the least at one k-point, among the states within 0.1 eV of the edge.", "Spin–orbit coupling on its heavy atoms can change the masses markedly.", "Coordinates of k are in the reciprocal axes of the conventional cell.", "The remaining notes are on the crystal's structure and ground state.", "The gap of a halide in r²SCAN+rVV10 is typically 25 to 35% too narrow, by our tests."], "structure": {"cell": {"a": 13.122, "c": 9.302}, "sites": [["Cs", "3a", 0.1014, 0.2234, 0], ["Cs", "3a", 0.1073, 0.5573, 0.6495], ["Cs", "3a", 0.4371, 0.2155, 0.6407], ["Hg", "3a", 0.1098, 0.5563, 0.1511], ["Hg", "3a", 0.1119, 0.8885, 0.8198], ["Hg", "3a", 0.4463, 0.222, 0.1513], ["Cl", "3a", 0.1019, 0.0446, 0.6923], ["Cl", "3a", 0.1073, 0.3872, 0.318], ["Cl", "3a", 0.1229, 0.7586, 0.9961], ["Cl", "3a", 0.2657, 0.5729, 0.9962], ["Cl", "3a", 0.2842, 0.223, 0.3315], ["Cl", "3a", 0.2976, 0.0809, 0.9913], ["Cl", "3a", 0.4187, 0.3967, 0.9769], ["Cl", "3a", 0.469, 0.0613, 0.3054], ["Cl", "3a", 0.6127, 0.3863, 0.266]], "relaxed_in": "r²SCAN+rVV10", "starting_structure": "a calculated one from the Materials Project"}, "values": {"electron_mass_mₑ": 0.46, "electron_masses_by_direction_mₑ": {"in the ab plane": 0.45, "along c": 0.49}, "electron_density_of_states_mass_mₑ": 0.46, "effective_density_of_conduction_states_at_300_K_per_cm3": 7.9e+18, "conduction_bottom_at": "Γ", "distance_to_the_next_conduction_band_eV": 1.56, "hole_mass_mₑ": 1.4, "hole_masses_by_direction_mₑ": {"in the ab plane": 1.5, "along c": 1.2}, "hole_density_of_states_mass_mₑ": 3.2, "effective_density_of_valence_states_at_300_K_per_cm3": 1.5e+20, "valence_top_at": "near k = (0, 0, 0.42)", "distance_to_the_next_valence_band_eV": 0.0}, "ground_state": {"method": "r²SCAN+rVV10", "program": "dft", "energy_above_hull_meV_per_atom": 0, "magnetic_order": "none"}, "run_times": {"this_property": ["r²SCAN+rVV10 single point with band energies, 7 runs (45 atoms, 9 k-points): from 11 s (bands at 1 k-point) to 8.3 min (bands at 320 k-points) on 16 vCPUs (AMD EPYC), summing to 25 min.", "BoltzTraP2, band interpolation and Boltzmann transport (45 atoms, 6 bands, 383 irreducible k-points): 5 s on 4 vCPUs (Intel Xeon).", "Together these used 6.8 vCPU-hours."]}}